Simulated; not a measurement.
{"formula": "Ti2Nb3Sn2", "space_group": "C2/m", "property": "relaxed structure and formation energy", "method": {"name": "r²SCAN", "program": "dft", "known_error": "On alloys and other crystals with few anions or none in our tests, it missed measured formation enthalpies by 0.05 eV per atom and volumes by 1.5% on average. Its competing phases and elements may have used any of our builds. Put on one zero, their energies agreed within 0.13 meV per atom in nine of ten, but about one magnetic run in fifty ended in another state."}, "notes": ["A learned potential took the relaxation's first steps, and DFT finished it. No distortion of lower symmetry was looked for, except any that an order of spins or orbitals brings, so the crystal may be unstable against one.", "The values with spin–orbit coupling rest on a further run, with no atom moved. All the others leave it out.", "The hull is built from a list of measured and predicted phases of these elements, in the same method. Most of those were relaxed by a learned potential and then loosely by DFT, which in a few left the potential's cell as it was.", "In our tests the cohesive energies of 22 transition metals missed by 0.4 eV per atom on average, and a compound carries its elements' errors in proportion.", "The states at the Fermi level are averaged over about 0.1 eV.", "A label such as Nb1 counts that element's sites, in the structure's order.", "The formation energy is relative to ω-Ti (lower in r²SCAN than its usual form), bcc Nb and grey Sn.", "Our list of phases has no other structure of this formula, so none was compared.", "r²SCAN puts grey tin, the reference for Sn, about 0.1 eV per atom too far below white tin, the metal (against the real difference in Mehl et al., arXiv:2010.07168). So a metal's formation energy can be about 0.1 eV too high for each Sn atom, as our fit to measured intermetallics also finds, with a wide scatter. That changes its energy above the hull only where elemental Sn is a competing phase."], "values": {"formation_energy_eV_per_atom": -0.245, "energy_above_hull_meV_per_atom": 65, "cohesive_energy_eV_per_atom": 5.27, "band_gap_eV": 0.0, "states_at_fermi_level_per_eV_per_atom": 0.77, "unenhanced_sommerfeld_coefficient_mJ_per_K2_per_mol_of_atoms": 1.81, "density_g_per_cm3": 7.79, "volume_Å3_per_atom": 18.63, "magnetic_order": "none", "formation_energy_with_spin_orbit_eV_per_atom": -0.246, "band_gap_with_spin_orbit_eV": 0.0, "states_at_fermi_level_with_spin_orbit_per_eV_per_atom": 0.77, "dimensions_of_bonding": 3, "is_polar": false, "nearest_neighbours_Å": {"Nb–Nb": 2.79, "Ti–Nb": 2.85, "Nb–Sn": 2.91}, "neighbours": {"Ti": "4 Nb (2 at 2.85, 1 at 3.29 and 1 at 3.47 Å), 5 Sn (2 at 2.92, 2 at 3.00 and 1 at 3.02 Å) and 3 Ti (2 at 2.92 and 1 at 3.21 Å)", "Nb1": "8 Nb (4 at 2.79, 2 at 3.26 and 2 at 3.57 Å), 4 Sn at 2.91 Å and 2 Ti at 3.29 Å", "Nb2": "7 Nb at 2.79 to 3.57 Å, 3 Ti (2 at 2.85 and 1 at 3.47 Å) and 4 Sn (2 at 2.94, 1 at 3.13 and 1 at 3.16 Å)", "Sn": "6 Nb at 2.91 to 3.16 Å, 5 Ti (2 at 2.92, 2 at 3.00 and 1 at 3.02 Å) and 1 Sn at 3.46 Å"}, "lowest_mixture_of_other_formulas": [{"formula": "Nb3Sn", "space_group": "Pm-3n", "share_of_atoms": 0.429, "formation_energy_eV_per_atom": -0.226, "structure_is_from": "the Materials Project"}, {"formula": "Ti3NbSn2", "space_group": "P-3m1", "share_of_atoms": 0.429, "formation_energy_eV_per_atom": -0.379, "structure_is_by_analogy": true}, {"formula": "Ti2NbSn", "space_group": "Cmcm", "share_of_atoms": 0.143, "formation_energy_eV_per_atom": -0.358, "structure_is_from": "OQMD"}], "energy_above_that_mixture_meV_per_atom": 65}, "structure": {"cell": {"a": 10.036, "b": 3.566, "c": 7.324, "beta": 95.54}, "sites": [["Ti", "4i", 0.1441, 0, 0.4222], ["Nb", "2a", 0, 0, 0], ["Nb", "4i", 0.3004, 0, 0.8653], ["Sn", "4i", 0.4169, 0, 0.2817]], "relaxed_in": "r²SCAN", "before_relaxation": {"source": "a calculated one from the Alexandria database", "space_group": "C2/m", "cell": {"a": 10.075, "b": 3.567, "c": 7.361, "beta": 95.22}, "sites": [["Ti", "4i", 0.145, 0, 0.4217], ["Nb", "2a", 0, 0, 0], ["Nb", "4i", 0.3002, 0, 0.8645], ["Sn", "4i", 0.4176, 0, 0.2828]]}}, "notes_on_the_results": {"notes": ["No lower state came from starting with parallel or opposed spins."]}, "run_times": {"relaxation_and_ground_state": ["The learned potential PET-MAD, first guess at the structure, which DFT may not use (7 atoms): 13 s on 4 vCPUs (AMD EPYC).", "r²SCAN single point, 7 runs (7 atoms): from 10 s (240 k-points, light settings) to 33 s (240 k-points, spin-polarised, light settings) on 4 vCPUs (AMD EPYC), summing to 2.5 min.", "r²SCAN single point, 5 runs: from 9 s (7 atoms, 750 k-points) to 21 s (14 atoms, 120 k-points, spin-polarised, light settings) on 16 vCPUs (AMD EPYC), summing to 78 s.", "r²SCAN relaxation (7 atoms, 300 k-points, 6 steps): 11 s on 16 vCPUs (AMD EPYC).", "r²SCAN single point with band energies (7 atoms, 384 k-points, bands at 448 k-points): 10 s on 16 vCPUs (AMD EPYC).", "r²SCAN single point with density of states (7 atoms, 144 k-points, 1,152-point k-mesh for the density of states): 8 s on 16 vCPUs (AMD EPYC).", "r²SCAN+SOC single point with density of states (7 atoms, 144 k-points, 1,152-point k-mesh for the density of states): 26 s on 16 vCPUs (AMD EPYC).", "Together these used 46 vCPU-minutes."]}}